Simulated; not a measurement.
{"formula": "Zr3Co5B2", "space_group": "P4/mbm", "property": "plasma frequency and Fermi velocity", "method": {"name": "r²SCAN", "program": "The DFT code and BoltzTraP2 26.3.1", "known_error": "In our tests on 28 metals, its plasma frequencies missed the measured ones by 13% in the median and were mostly too high, most of all in the magnets Fe and FeSn, at 1.7 and 2.6 times the measured."}, "notes": ["BoltzTraP2 interpolated the bands from 588 irreducible k-points. The sums over the Fermi surface are at 300 K, without spin–orbit coupling. The plasma frequency is Drude's, unscreened. All electrons are taken to have one mean free path λ, which isn't calculated. Correlations that make electrons heavier are left out.", "These are the figures of the magnetic order that is given, and can change much with that order.", "The remaining notes are on the crystal's structure and ground state.", "r²SCAN puts the magnetic metals Cr, Fe and Co too low in energy beside many of their compounds, so one that has been made can seem unstable, most of all where that element is among its competing phases.", "r²SCAN can give a metal moments that are too large, or that the real one lacks, and can choose the wrong order."], "caution": "The crystal's structure or ground state is in some doubt; see the notes after the results.", "values": {"plasma_frequency_eV": 2.85, "rms_fermi_velocity_1e5_m_per_s": 2.88, "resistivity_times_mean_free_path_1e-16_ohm_m2": 19.4, "lowest_plasma_frequency_eV": 2.1, "highest_plasma_frequency_eV": 3.94, "resistivity_times_mean_free_path_along_best_axis_1e-16_ohm_m2": 11.4, "resistivity_times_mean_free_path_along_worst_axis_1e-16_ohm_m2": 29.8, "spin_polarisation_of_current_percent": 63}, "structure": {"cell": {"a": 9.022, "c": 3.068}, "sites": [["Zr", "2a", 0, 0, 0], ["Zr", "4g", 0.1747, 0.6747, 0], ["Co", "2c", 0, 0.5, 0.5], ["Co", "8j", 0.0686, 0.2312, 0.5], ["B", "4g", 0.3827, 0.8827, 0]], "relaxed_in": "r²SCAN", "starting_structure": "a guess, made by putting other elements into another crystal's structure, and relaxing or resizing it with learned potentials"}, "ground_state": {"method": "r²SCAN", "program": "dft", "energy_above_hull_meV_per_atom": 64, "magnetic_order": "ferromagnetic", "kind_of_order_is_decided_in_this_method": false}, "notes_on_the_results": {"notes": ["The plasma frequency is 2.10 eV in the ab plane and 3.94 along c, with a root mean square of 2.85.", "The resistivity times λ is 29.8 × 10⁻¹⁶ Ω m² in the ab plane and 11.4 along c, with a harmonic mean of 19.4.", "The mean plasma frequency is 2.57 eV for the majority spin and 1.23 eV for the minority spin, which add in squares. In these sums the two spins have 0.37 and 0.09 states per eV and atom, with root-mean-square velocities of 2.90 and 2.82 × 10⁵ m/s. With one relaxation time, the current's spin polarisation is 63%, in favour of the majority spin.", "The remaining notes are on the crystal's structure and ground state.", "The magnetic order is undecided, since the lowest states are too close to rank with confidence."]}, "run_times": {"this_property": ["r²SCAN single point with band energies, 11 runs (20 atoms, 360 k-points, spin-polarised): from 32 s (bands at 45 k-points) to 72 s (bands at 231 k-points) on 16 vCPUs (AMD EPYC), summing to 10 min.", "BoltzTraP2, band interpolation and Boltzmann transport, 4 runs (20 atoms): from 4 s (19 bands, 45 irreducible k-points) to 7 s (20 bands, 588 irreducible k-points) on 4 vCPUs (AMD EPYC), summing to 21 s.", "Together these used 2.8 vCPU-hours."]}}